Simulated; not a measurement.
{"formula": "Ca2RuOsO6", "space_group": "P2_1/m", "property": "band gap", "method": {"name": "HSE06, without phonons or spin–orbit coupling", "program": "dft", "known_error": "In our one test on a magnet of a 4d or 5d metal HSE06's gap was about 2 eV wider than the measured one, and in 44 magnetic insulators of 3d metals it missed by 0.7 eV on average."}, "notes": ["The least direct gap is taken within one spin.", "HSE06 with spin–orbit coupling isn't set up here for magnets.", "Spin–orbit coupling, which is left out, may change this gap.", "Coordinates of k are in the reciprocal axes of the conventional cell.", "The remaining notes are on the crystal's structure and ground state.", "Without a U, r²SCAN can turn an insulating oxide or halide with moments into a metal.", "The magnetic orders were compared without spin–orbit coupling, which is strong on Ru and Os, and can change which is lowest.", "r²SCAN can give a metal moments that are too large, or that the real one lacks, and can choose the wrong order."], "caution": "Some of these results are doubtful; see the notes after them.", "structure": {"cell": {"a": 5.355, "b": 7.647, "c": 5.6, "beta": 90}, "sites": [["Ca", "2e", 0.0172, 0.25, 0.5653], ["Ca", "2e", 0.4835, 0.25, 0.0585], ["Ru", "2a", 0, 0, 0], ["Os", "2d", 0.5, 0, 0.5], ["O", "2e", 0.5995, 0.25, 0.4703], ["O", "2e", 0.9071, 0.25, 0.9745], ["O", "4f", 0.2, 0.0487, 0.3058], ["O", "4f", 0.3103, 0.0496, 0.794]], "relaxed_in": "r²SCAN", "starting_structure": "a calculated one from the Open Quantum Materials Database"}, "values": {"band_gap_eV": 0.32, "gap_type": "indirect", "valence_top_at": "zone-boundary point k = (0, 0.5, 0.5)", "conduction_bottom_at": "zone-boundary point k = (0, 0.5, 0)", "least_direct_gap_eV": 0.61, "least_direct_gap_at": "zone-boundary point k = (0, 0, 0.5)", "band_gap_with_spin_orbit_eV": null}, "ground_state": {"method": "r²SCAN", "program": "dft", "energy_above_hull_meV_per_atom": 23, "band_gap_eV": 0.0, "band_gap_with_spin_orbit_eV": 0.0, "magnetic_order": "ferromagnetic"}, "notes_on_the_results": {"notes": ["Both edges belong to the minority spin.", "HSE06's state is the lower of two that were found with the d or f orbitals filled differently, by 5 meV per atom.", "HSE06 can hold up moments and open a false gap in a compound of a 4d or 5d metal that is really a metal, as many ruthenates and molybdates are.", "The remaining notes are on the crystal's structure and ground state.", "Spin–orbit coupling takes the ground state's density of states at the Fermi level from 0.11 to 0.16 per eV per atom."]}, "run_times": {"this_property": ["HSE06 single point with band energies, 3 runs (20 atoms, 64 k-points, spin-polarised): from 2.3 min (bands at 7 k-points) to 5.3 min (bands at 8 k-points) on 16 vCPUs (Intel Xeon), summing to 12 min.", "PBEsol+U single point, 6 runs (20 atoms, 12 k-points, spin-polarised): 18 to 27 s each on 4 vCPUs (Intel Xeon), summing to 2.2 min.", "PBEsol+U search for the lowest filling of the orbitals (20 atoms, 12 k-points, spin-polarised, light settings): 8.8 min on 4 vCPUs (Intel Xeon).", "Together these used 3.9 vCPU-hours."]}}